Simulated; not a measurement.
{"formula": "C30H28CuN8O6S2", "space_group": "P-1", "property": "effective masses", "method": {"name": "r²SCAN+rVV10 without spin–orbit coupling or phonons, as the bare bands' conductivity masses, averaged over each edge's carriers at 300 K", "program": "The DFT code and BoltzTraP2 26.3.1"}, "notes": ["A carrier's mass is the harmonic mean over directions.", "The distance to the next band is the least at one k-point, among the states within 0.1 eV of the edge.", "A density-of-states mass is that of one band with both spins which would hold as many carriers.", "The moments are held in their order, which a real crystal may have lost at 300 K. Another order, even of nearly the same energy, can halve or double a heavy mass.", "Values are capped at 50 mₑ. A heavier mass is only rough, and the interpolation's noise can make it far too light.", "Coordinates of k are in the reciprocal axes of the conventional cell.", "The remaining notes are on the crystal's structure and ground state.", "Without a U, the gap in r²SCAN+rVV10 of a compound with moments on an open d shell can be several times too narrow.", "r²SCAN+rVV10 can choose the wrong magnetic order, or give one to a crystal that really has none."], "caution": "Some of these results are doubtful; see the notes after them.", "structure": {"cell": {"a": 7.052, "b": 9.852, "c": 12.492, "alpha": 101.95, "beta": 106.86, "gamma": 106.79}, "sites": [["Cu", "1a", 0, 0, 0], ["C", "2i", 0.0098, 0.9836, 0.2335], ["C", "2i", 0.0237, 0.3352, 0.5238], ["C", "2i", 0.0128, 0.6548, 0.1295], ["C", "2i", 0.0373, 0.5014, 0.9487], ["C", "2i", 0.071, 0.0528, 0.683], ["C", "2i", 0.0761, 0.7057, 0.7173], ["C", "2i", 0.1357, 0.3561, 0.3612], ["C", "2i", 0.1854, 0.3757, 0.4812], ["C", "2i", 0.1862, 0.729, 0.5566], ["C", "2i", 0.2398, 0.7507, 0.6767], ["C", "2i", 0.2903, 0.106, 0.7118], ["C", "2i", 0.3283, 0.0814, 0.9028], ["C", "2i", 0.3435, 0.3121, 0.1403], ["C", "2i", 0.3405, 0.8318, 0.1316], ["C", "2i", 0.4219, 0.1178, 0.8237], ["O", "2i", 0.2468, 0.8726, 0.0516], ["O", "2i", 0.3205, 0.7129, 0.4089], ["O", "2i", 0.47, 0.1304, 0.4181], ["N", "2i", 0.118, 0.0339, 0.8753], ["N", "2i", 0.2236, 0.1876, 0.1125], ["N", "2i", 0.2414, 0.7406, 0.1808], ["N", "2i", 0.3571, 0.7737, 0.5131], ["H", "2i", 0.0393, 0.9622, 0.4035], ["H", "2i", 0.0375, 0.4386, 0.1037], ["H", "2i", 0.0459, 0.3509, 0.7991], ["H", "2i", 0.0586, 0.3533, 0.617], ["H", "2i", 0.0629, 0.2854, 0.922], ["H", "2i", 0.1139, 0.7207, 0.8105], ["H", "2i", 0.1793, 0.0274, 0.2525], ["H", "2i", 0.2103, 0.5605, 0.9808], ["H", "2i", 0.2624, 0.3898, 0.3284], ["H", "2i", 0.35, 0.4235, 0.5428], ["H", "2i", 0.3299, 0.7018, 0.2368], ["H", "2i", 0.3572, 0.1341, 0.6474], ["H", "2i", 0.4058, 0.7996, 0.7356], ["H", "2i", 0.4254, 0.0918, 0.9909], ["S", "2i", 0.4884, 0.5182, 0.8176]], "relaxed_in": "r²SCAN+rVV10", "starting_structure": "a measured one from the Crystallography Open Database"}, "values": {"electron_mass_mₑ": 35, "electron_masses_by_direction_mₑ": {"at 16° from [110]": 16, "at 5° from [1−10]": "over 50", "at 4° from the normal to the ab plane": "over 50"}, "electron_mass_within_layers_mₑ": 25, "electron_density_of_states_mass_mₑ": 11, "effective_density_of_conduction_states_at_300_K_per_cm3": 9.1e+20, "conduction_bottom_at": "Γ", "distance_to_the_next_conduction_band_of_its_spin_eV": 0.01, "distance_to_the_conduction_bottom_of_the_other_spin_eV": 0.03, "hole_mass_mₑ": 9.7, "hole_masses_by_direction_mₑ": {"along [110]": 3.3, "at 9° from [101]": "over 50", "at 15° from [1−1−1]": "over 50"}, "hole_mass_within_layers_mₑ": 6.6, "hole_density_of_states_mass_mₑ": 6.4, "effective_density_of_valence_states_at_300_K_per_cm3": 4.1e+20, "valence_top_at": "zone-boundary point k = (0, 0.5, 0)", "distance_to_the_next_valence_band_of_its_spin_eV": 0.18, "distance_to_the_valence_top_of_the_other_spin_eV": 0.12}, "ground_state": {"method": "r²SCAN+rVV10", "program": "dft", "energy_above_hull_meV_per_atom": 301, "magnetic_order": "ferromagnetic", "kind_of_order_is_decided_in_this_method": false}, "notes_on_the_results": {"notes": ["Electrons, whose edge lies at Γ: 15.7 mₑ at 16° from [110], 61 at 5° from [1−10] and 190 at 4° from the normal to the ab plane, with a harmonic mean of 35.2. Within the layers the mass runs from 15.7 mₑ at 16° from [110] to 61 at 4° from [1−10], with a harmonic mean of 25.0, or 23.9 with the heavier counted as 50. Their density-of-states mass, that of one band with both spins which would hold as many carriers as all their valleys do, is 11.0 mₑ. At the edge's own wavevector, the next band of its spin lies 0.12 eV higher. Among the states within 0.1 eV of the edge, that vertical distance falls to about 0.01 eV. The other spin's edge lies about 0.03 eV higher.", "Holes, whose edge lies at the zone-boundary point k = (0, 0.5, 0): 3.33 mₑ along [110], 110 at 9° from [101] and over 2400 at 15° from [1−1−1], with a harmonic mean of 9.67. Within the layers the mass runs from 3.33 mₑ along [110] to 560 at 19° from [1−10], with a harmonic mean of 6.61, or 6.24 with the heavier counted as 50. Their density-of-states mass, that of one band with both spins which would hold as many carriers as all their valleys do, is 6.44 mₑ. At the edge's own wavevector, the next band of its spin lies 0.26 eV lower. Among the states within 0.1 eV of the edge, that vertical distance falls to about 0.18 eV. The other spin's edge lies about 0.12 eV lower.", "HSE06 puts the conduction bottom at zone-boundary point k = (0, 0.5, 0), so the electrons' masses may differ from these.", "The remaining notes are on the crystal's structure and ground state.", "The crystal's relaxation moved far from the starting structure.", "Its volume ends 7% smaller than in the measured structure from which it began. The calculation leaves out thermal and zero-point expansion.", "The magnetic order is undecided, since the lowest states are too close to rank with confidence. The spins lie 7.1 Å or more apart and hardly couple, so they would be paramagnetic at all but the lowest temperatures."], "on_the_method": {"known_error": "We have no test on magnets or on bands as narrow as its electrons' and holes', whose masses depend strongly on the functional, and whose real carriers often hop as small polarons."}}, "run_times": {"this_property": ["r²SCAN+rVV10 single point with band energies, 5 runs (75 atoms, 64 k-points, spin-polarised): from 65 s (bands at 38 k-points) to 6.2 min (bands at 264 k-points) on 16 vCPUs, summing to 17 min.", "BoltzTraP2, band interpolation and Boltzmann transport (75 atoms, 14 bands, 367 irreducible k-points): 5 s on 4 vCPUs (AMD EPYC).", "Together these used 4.5 vCPU-hours."]}}